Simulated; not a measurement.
{"formula": "Ca2YAl", "space_group": "P4mm", "property": "electric field gradients and quadrupole couplings", "method": {"name": "r²SCAN", "program": "dft", "known_error": "In our tests on 74 crystals, 83 quadrupole couplings of various elements lay typically 10% from the measured ones, and within 25% four times in five, though small ones can be far off."}, "notes": ["The gradients are for atoms at rest. Vzz is the tensor's principal value of largest size. A coupling is the size of eQVzz/h, for the isotope's tabulated quadrupole moment Q (Stone, IAEA, INDC(NDS)-0833, 2021). A site's number counts its element's sites in the structure's order."], "caution": "Some of these results are doubtful; see the notes after them.", "values": {"sites": {"Ca1": {"Vzz_1e21_V_per_m2": -0.65, "asymmetry": 0.0, "isotope": "43Ca", "quadrupole_coupling_size_MHz": 0.643, "highest_NQR_line_MHz": 0.138}, "Ca2": {"Vzz_1e21_V_per_m2": -0.58, "asymmetry": 0.0, "isotope": "43Ca", "quadrupole_coupling_size_MHz": 0.574, "highest_NQR_line_MHz": 0.123}, "Y": {"Vzz_1e21_V_per_m2": 0.54, "asymmetry": 0.0}, "Al": {"Vzz_1e21_V_per_m2": -0.92, "asymmetry": 0.0, "Vzz_axis": "along c", "isotope": "27Al", "quadrupole_coupling_size_MHz": 3.27, "highest_NQR_line_MHz": 0.981}}}, "structure": {"cell": {"a": 3.652, "c": 9.67}, "sites": [["Ca", "1a", 0, 0, 0], ["Ca", "1b", 0.5, 0.5, 0.3236], ["Y", "1a", 0, 0, 0.6208], ["Al", "1b", 0.5, 0.5, 0.7986]], "relaxed_in": "r²SCAN", "starting_structure": "a calculated one from the Alexandria database"}, "ground_state": {"method": "r²SCAN", "program": "dft", "energy_above_hull_meV_per_atom": 95, "magnetic_order": "none"}, "notes_on_the_results": {"notes": ["By Löwdin's projections, Al's p orbital along the axis of Vzz holds 0.97 electrons, and the two across it 0.76 each on average. These counts move charge from anions to cations, so they compare only between sites with like neighbours, and to about 0.03 electron. In our tests such counts followed large changes of a gradient, but not always those of about 10%.", "At Ca1, Ca2 and Y, a coarser mesh of k-points may change the gradient by up to a quarter, or by 0.04 × 10²¹ V/m² where it is small."]}, "run_times": {"this_property": ["r²SCAN single point with electric field gradients (4 atoms, 7,744 k-points): 21 s on 16 vCPUs (Intel Xeon).", "r²SCAN single point with electric field gradients (4 atoms, 2,904 k-points): 14 s on 4 vCPUs (AMD EPYC).", "r²SCAN single point (4 atoms, 1,620 k-points): 11 s on 4 vCPUs (AMD EPYC).", "Together these used 7.3 vCPU-minutes."]}}